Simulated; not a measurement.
{"formula": "SnSb2Te4", "space_group": "R-3m", "property": "one free layer's structure and bands, and the energy to peel it off the crystal", "method": {"name": "r²SCAN+rVV10, with HSE06 for the gap that is marked so", "program": "dft", "known_error": "In our tests its exfoliation energies lay within the wide scatter of measurements for three crystals and 35% under the one measurement for a fourth, the gaps of 11 monolayers were on average a fifth narrower than tunnelling spectra give on a substrate (which itself narrows them), and the ionisation energies of three dichalcogenides were within 0.15 eV of the usual values on a substrate, so that with the narrow gaps their affinities came out 0.4 to 0.6 eV too large, while wide-gap BN's ionisation energy was 1.5 eV too small. Those tests were all without HSE06."}, "notes": ["The layer's other figures leave out spin–orbit coupling.", "The shortest contact between the crystal's layers is Te–Te.", "The layer was relaxed with about 14 Å of vacuum between its images, keeping its symmetry, and wasn't tested for distortions or unstable vibrations. Its cell is converged to about 0.3% by its stress, with any steps made between relaxations in fixed cells.", "The space group and the ground state are the bulk crystal's, as are the sizes of the errors in the later notes, though their warnings about the method hold for the layer too.", "The remaining notes are on the crystal's structure and ground state.", "Without spin–orbit coupling, a narrow gap in r²SCAN+rVV10 of a compound of Sb, Te, Hg or Tl can be too wide as well as too narrow.", "With spin–orbit coupling a gap in r²SCAN+rVV10 is usually too narrow, so it needn't be nearer the real one than the gap without."], "caution": "Some of these results are doubtful; see the notes after them.", "values": {"exfoliation_energy_meV_per_Å2": 19.4, "exfoliation_energy_meV_per_atom": 45, "layer_band_gap_eV": 0.76, "layer_gap_is_direct": null, "layer_least_direct_gap_eV": 0.77, "layer_least_direct_gap_at": "a point 0.1 of the way from Γ to M", "layer_band_gap_hse06_eV": 0.88, "layer_band_gap_with_spin_orbit_eV": 0.46, "layer_ionisation_energy_eV": 4.94, "layer_electron_affinity_eV": 4.17, "layer_magnetic_order": "none", "layer_thickness_between_outermost_nuclei_Å": 11.07, "layer_strain_when_freed_percent": -0.4, "layer_spacing_in_the_crystal_Å": 13.97, "shortest_contact_between_layers_Å": 3.86}, "structure": {"free_layer": {"layer_group_in_its_standard_setting": "p-3m1", "cell": {"a": 4.318, "b": 4.318, "gamma": 120.0}, "columns": ["element", "x", "y", "height_Å"], "atoms": [["Sn", 0.0, 0.0, 0.0], ["Sb", 0.6667, 0.3333, -3.878], ["Sb", 0.3333, 0.6667, 3.878], ["Te", 0.0, 0.0, -5.535], ["Te", 0.3333, 0.6667, -1.891], ["Te", 0.6667, 0.3333, 1.891], ["Te", 0.0, 0.0, 5.535]], "relaxed_in": "r²SCAN+rVV10"}, "bulk_crystal": {"cell": {"a": 4.337, "c": 41.914}, "sites": [["Sn", "3a", 0, 0, 0], ["Sb", "6c", 0, 0, 0.4254], ["Te", "6c", 0, 0, 0.1317], ["Te", "6c", 0, 0, 0.2884]], "relaxed_in": "r²SCAN+rVV10", "starting_structure": "a calculated one from the Materials Project"}}, "ground_state": {"method": "r²SCAN+rVV10", "program": "dft", "energy_above_hull_meV_per_atom": 1, "magnetic_order": "none"}, "notes_on_the_results": {"notes": ["The layer's gap comes out indirect, with its valence top at a point 0.1 of the way from Γ to K and its conduction bottom at Γ, but by under 0.1 eV, too little for the method to settle.", "In HSE06, by the DFT code, at the same positions and without spin–orbit coupling, the layer's gap is 0.88 eV, direct or nearly so. The crystal's gap in HSE06 is 0.46 eV.", "In the DFT code's r²SCAN+rVV10, the layer's gap is 0.46 eV with spin–orbit coupling and 0.76 eV without."]}, "run_times": {"this_property": ["r²SCAN+rVV10 single point, 7 runs (7 atoms): from 9 s (49 k-points, cell with vacuum) to 24 s (147 k-points) on 4 vCPUs, summing to 1.8 min.", "r²SCAN+rVV10 single point (7 atoms, 147 k-points): 6 s on 16 vCPUs (AMD EPYC).", "r²SCAN+rVV10 relaxation in a fixed cell, 3 runs (7 atoms, 49 k-points, cell with vacuum): from 44 s (3 steps) to 61 s (5 steps) on 4 vCPUs (Intel Xeon), summing to 2.5 min.", "r²SCAN+rVV10 single point with band energies, 2 runs (7 atoms, 49 k-points, bands at 72 k-points, cell with vacuum): 7 to 27 s each on 16 vCPUs.", "r²SCAN+rVV10 single point with band energies, 10 runs (7 atoms, 49 k-points, cell with vacuum): from 12 s (bands at 31 k-points) to 29 s (bands at 43 k-points) on 4 vCPUs, summing to 3.3 min.", "HSE06 single point with band energies (7 atoms, 98 k-points, bands at 7 k-points, cell with vacuum): 73 s on 32 vCPUs (AMD EPYC).", "HSE06 single point with band energies (7 atoms, 100 k-points, bands at 7 k-points): 2.8 min on 16 vCPUs (AMD EPYC).", "r²SCAN+rVV10+SOC single point with band energies, 2 runs (7 atoms, 36 k-points, cell with vacuum): 51 s (bands at 11 k-points) and 77 s (with a search for the band edges) on 16 vCPUs.", "Together these used 2.7 vCPU-hours."]}}